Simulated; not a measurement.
{"step": "CCO* → C2* + O*", "face": "Rh(111)", "about": "Part of a network of reactions for the thermal atomic layer deposition of Rh on itself. The slab was cut from the crystal at rev-vdW-DF2's lattice (a = 3.811 Å), and is 6.6 Å thick, with its lowest 50% of atoms held. In rev-vdW-DF2's tests of this slab with Cl, CO and an adatom, a finer k-mesh than the energies' moved an energy of adsorption by up to 0.01 eV (0.6%), a wider cell (where the site was the same) by 0.04 eV (2.1%), and more held layers by 0.06 eV (3.0%), where the percentages are of those energies' mean size. The clean slab has no moment in rev-vdW-DF2, but r²SCAN+rVV10 has a magnetic state that is 3 meV an atom lower, which isn't used.", "method": "Plane-wave PAW DFT in our DFT code. rev-vdW-DF2 made the structures and vibrations, from starts that learned potentials proposed, and r²SCAN+rVV10, optB88-vdW and RPBE are single points on those structures. optB88-vdW is close kin to rev-vdW-DF2, so their agreement shows little, and RPBE has no dispersion, so it binds large fragments too weakly. A star marks what is adsorbed. Each fragment is alone in its cell on a clean face, where a film that grows is crowded and rough. Energies are electronic, with no zero-point energy unless they say so. The slab is Rh64, with its lowest 32 atoms held, in a cell of 1.01 nm² by 22.5 Å, with a dipole correction. Its k-mesh is 2×2 shifted for structures and 3×3 shifted for energies, which are extrapolated from a Gaussian smearing of 0.2 eV. Each energy had a search for lower electronic states. rev-vdW-DF2's also tested for a magnet, and the other methods have spin only where it found one. Wavenumbers are with the slab held still, so by the reduced mass the stretch of a bond to one of its atoms is too low, by up to about half where that atom is much the lighter. Reactants and products are each at their lowest found, and apart, from runs that aren't among those timed here. Atoms count as bonded within 1.22 times the sum of their covalent radii plus 0.1 Å, and hollows of different stacking aren't told apart.", "search": "The learned potential PET-MAD began 18 scans and 40 guesses with the bonds half made, and refined the lowest, which it also tried at 24 other places. Another learned potential climbed from 32 copies of the lowest tops. DFT tried 3 of the lowest paths, and a lower one may exist. Moves between sites and conformers are taken to be faster than the step. One calculator jumped between all these structures, which is the likely cause of any warning on its trajectory's energy.", "known_errors": ["Against 15 barriers of small molecules on Ru, Rh, Ir and NiAl, derived from measurements (three are those of functionals that match molecular beams, one of them RPBE), the mean absolute error was 0.41 eV (46% of the mean size) in rev-vdW-DF2, 0.50 (55%) in r²SCAN+rVV10, 0.35 (39%) in optB88-vdW and 0.16 (18%) in RPBE. On average rev-vdW-DF2 put the 7 from the gas 0.56 eV (77%) too low, the 5 splittings on the surface 0.29 eV (31%) too low and the 3 recombinations 0.28 eV (22%) too high. In rev-vdW-DF2, 29 differences between them of over 0.2 eV (0.87 on average) were 58% off, and 86% had the right sign. So rev-vdW-DF2 missed our pass mark (0.2 eV and 25%, with differences under 50% off and 85% right in sign). RPBE met it. Trends between faces are barely tested. No measured case had a halogen, a precursor or a large ligand, or was on Mo or a silicide.", "No measured case had B, Si, P, a bare cluster or a C–C scission, and the error in an energy of formation grows with each atom.", "A random 162 steps were searched again on PET-MAD alone, about three times as hard and from another seed. In rev-vdW-DF2 its top was over 0.1 eV lower (about 14% of a typical barrier) in 24, and that much higher in 11. Only 10 of the lower ones were converged saddles that lead to the products, and those were at most 0.5 eV lower.", "As a test of the program alone, VASP made r²SCAN+rVV10 single points on the same structures for 1099 steps of smaller fragments without spin. Its barriers differed from our DFT code's by a mean 0.004 eV (0.6% of their mean size), and by at most 0.03."], "outcome": "The top is a saddle that was converged on DFT's forces, with a negative curvature along its mode. DFT relaxations from its two sides gave the structures before and after it. Those could stop at 0.05 eV/Å, so either may be a shelf and no true minimum.", "top_above_the_reactants_eV": {"rev-vdW-DF2": 2.68, "r²SCAN+rVV10": 2.64, "optB88-vdW": 2.77, "RPBE": 3.08, "range": "0.44 eV, 16% of their mean size (0.13 eV without RPBE)"}, "reaction_energy_eV": {"rev-vdW-DF2": 0.94, "r²SCAN+rVV10": 0.73, "optB88-vdW": 1.03, "RPBE": 1.34, "range": "0.61 eV, 60% of their mean size (0.30 eV without RPBE)", "signs": "agree"}, "rates": {"about": "By transition-state theory, at kT/h over the highest in free energy of the top and the two sides, with no tunnelling, diffusion or count of equivalent paths. Where two fragments meet, a constant is per site, and is to be multiplied by both coverages. The adsorbate's atoms vibrate harmonically on a rigid slab, with imaginary modes and those under 50 cm⁻¹ raised to that, which understates the entropy of what is loosely bound.", "°C": [200, 300, 400], "forward": {"rev-vdW-DF2_zero_point_change_to_the_top_eV": -0.1, "rev-vdW-DF2_prefactor_over_the_top_at_300_°C_per_s": "5.1e+11", "log10_rate_constant_per_s": {"rev-vdW-DF2": [-15.8, -11.0, -7.6], "r²SCAN+rVV10": [-15.4, -10.6, -7.3], "optB88-vdW": [-16.8, -11.8, -8.3], "RPBE": [-20.1, -14.5, -10.6], "range": [4.7, 3.9, 3.3], "range_without_RPBE": [1.4, 1.2, 1.0]}}, "backward": {"rev-vdW-DF2_zero_point_change_to_the_top_eV": -0.03, "rev-vdW-DF2_prefactor_over_the_top_at_300_°C_per_s": "7.7e+12", "log10_rate_constant_per_s": {"rev-vdW-DF2": [-5.4, -2.2, 0.1], "r²SCAN+rVV10": [-7.2, -3.7, -1.2], "optB88-vdW": [-5.5, -2.2, 0.0], "RPBE": [-5.4, -2.2, 0.1], "range": [1.8, 1.5, 1.3], "range_without_RPBE": [1.8, 1.5, 1.3]}}}, "in_rev-vdW-DF2": {"apart": {"CCO*": "C to 3 Rh", "C2*": "C to 3 Rh (×2)", "O*": "O to 3 Rh"}, "along_the_path": {"before": {"eV_against_the_top_on_the_structures_mesh": -2.57, "parting_C2–O3_Å": 1.18, "bonded": "C to 3 Rh; C to 1 Rh"}, "top": {"eV_against_the_top_on_the_structures_mesh": 0.0, "parting_C2–O3_Å": 1.86, "bonded": "C to 3 Rh (×2); O to 2 Rh"}, "after": {"eV_against_the_top_on_the_structures_mesh": -1.38, "parting_C2–O3_Å": 3.01, "bonded": "C to 3 Rh (×2); O to 3 Rh"}}, "at_the_top": {"bonds_to_the_slab_Å": {"C1–Rh(s)": [1.99, 2.05, 2.08], "C2–Rh(s)": [2.0, 2.09, 2.4], "O3–Rh(s)": [2.02, 2.03]}, "own_bonds_Å": {"C1–C2": 1.42}, "bader_charge_e": -1.1, "bader_charges_e": {"C1": -0.34, "C2": -0.1, "O3": -0.66}, "work_function_eV": {"clean": 5.43, "with_it": 5.68}, "d_band_centre_of_the_bonded_atoms_when_clean_eV": -1.77, "largest_move_of_a_slab_atom_Å": 0.2, "wavenumbers_cm-1": "484i 223 298 391 432 457 491 536 1081", "structure_Å": "C1 0.00 0.00 1.26; C2 -1.35 0.40 1.41; O3 -2.44 -1.11 1.57; Rh(s) -1.20 -1.09 -0.04; Rh(s) 1.50 -0.90 0.19; Rh(s) 0.24 1.54 0.03; Rh(s) -2.46 1.44 0.12; Rh(s) -3.84 -0.92 0.13"}}, "run_times": ["a search for a fragment's poses with the learned potential PET-MAD (67 atoms): 142 s on 16 vCPUs (AMD EPYC).", "a search for a step's saddles with the learned potential PET-MAD (67 atoms): 554 s on 16 vCPUs (AMD EPYC).", "rev-vdW-DF2 search for a saddle and its ends in our DFT code, with the learned potential PET-MAD choosing the steps (67 atoms): 587 s on 16 vCPUs (AMD EPYC).", "rev-vdW-DF2 relaxation of a slab in our DFT code (64 atoms): 27 s on 16 vCPUs (AMD EPYC).", "rev-vdW-DF2 single point on a slab in our DFT code, with a search for lower electronic states, 3 runs (64 to 67 atoms): 21 to 254 s each on 16 vCPUs (AMD EPYC).", "r²SCAN+rVV10 single point on a slab in our DFT code, with a search for lower electronic states, 2 runs (64 to 67 atoms): 103 to 113 s each on 16 vCPUs (AMD EPYC).", "optB88-vdW single point on a slab in our DFT code, with a search for lower electronic states, 2 runs (64 to 67 atoms): 43 to 56 s each on 16 vCPUs (AMD EPYC).", "RPBE single point on a slab in our DFT code, with a search for lower electronic states, 2 runs (64 to 67 atoms): 26 to 31 s each on 16 vCPUs (AMD EPYC).", "searches for saddles and their ends with a learned potential, and not DFT (67 atoms): 21 s on one shared H100.", "rev-vdW-DF2 force constants of an adsorbate by finite differences in our DFT code (67 atoms): 159 s on 16 vCPUs (AMD EPYC)."]}